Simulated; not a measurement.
{"material": "amorphous Si₆₈B₃₂ oxynitride with 50% N", "family": "silicate glasses and oxynitrides", "design": {"base": "Si", "second": "B", "second_percent": 32, "third": null, "third_percent": 0, "fourth": null, "fourth_percent": 0, "nitrogen": 50}, "nominal_atomic_percent": {"B": 12.94, "N": 29.77, "O": 29.77, "Si": 27.51}, "method": "One cell of this glass, which learned potentials quenched from the melt and DFT then relaxed. One cell's values scatter about the glass's. Springs kept the hot anions from pairing. So fast a quench leaves more disorder than a real glass has, and the composition may really crystallise or unmix. VASP then calculated the cells in r²SCAN+rVV10 at one k-point, without spin. A learned potential proposes how the ions follow a strain or a field, and directions in which it slides are pinned. That can leave one cell's modulus a fifth too high. The moduli are Voigt's averages, an upper bound. Neighbours are counted within 1.32 times the cation's usual distance to its three nearest anions, and their means are over the cations. The mean bond length averages each kind of bond's median. The formation energy is from the elements' crystals and molecules, with no correction. The electrons' responses are plain r²SCAN's. The spectrum is of independent electrons on a finer mesh, with the empty bands raised by HSE06's shift. Tauc's line is fitted where α is 30,000 to 200,000 per cm, and no gap is given where it ends well below the cells' lowest transitions. The index is at 633 nm, from ε∞ in a finite field, with that spectrum's dispersion.", "check_against_measurements": {"summary": "Against measurements on dense films and bulk glasses of oxides and oxynitrides, this method's mean error, and its root-mean-square error in a change, were: density 1% low and 5% (45 cases); Young's modulus 18% low and 21% (29 cases); index 1% high and 3% (34 cases); dielectric constant κ 3% low and 37% (76 cases); Tauc gap 13% low and 23% (31 cases, and 1 with no value). Over amorphous materials of all sorts, they were 1% high and 2% for 50 bond lengths, and 1% high and 13% for 53 coordination numbers. No formation energy or thermal conductivity was compared.", "properties": {"density": {"bar": "met", "least_change_taken_as_resolved": "12%"}, "Young's modulus": {"bar": "missed, with an error in a change of 21% (23% among films), against a bar of 11% and 64% for predicting no change", "least_change_taken_as_resolved": "26%"}, "refractive index": {"bar": "missed, with an error in a change of 4.1% among films, against a bar of 3.5% and 19% for predicting no change", "least_change_taken_as_resolved": "7%"}, "dielectric constant κ": {"bar": "missed, with an error in a change of 37% (45% among films), against a bar of 15% and 90% for predicting no change", "least_change_taken_as_resolved": "57%"}, "Tauc gap": {"bar": "missed, with an error in a change of 23%, against a bar of 9% and 39% for predicting no change", "least_change_taken_as_resolved": "26%"}, "mean bond length": {"bar": "missed, with an error in a change of 2.7% among films, against a bar of 2% and 22% for predicting no change", "least_change_taken_as_resolved": "4%"}, "mean coordination number": {"bar": "missed, with an error in a change of 13% (15% among films), against a bar of 10% and 69% for predicting no change", "least_change_taken_as_resolved": "17%"}}}, "caution": "Some of these results are doubtful; see the notes after them.", "atoms_in_the_cell": {"B": 13, "N": 29, "O": 30, "Si": 27}, "density_g_per_cm3": 2.511, "youngs_modulus_gpa": 147.622, "mean_coordination": 3.625, "mean_bond_length_angstrom": 1.617, "formation_energy_ev_per_atom": -1.876, "bulk_modulus_gpa": 97.821, "shear_modulus_gpa": 59.121, "failures": [], "structure_from_the_learned_potential": {"cubic_cell_side_angstrom": 10.568, "positions_angstrom": {"B": [[0.235, 0.458, 6.948], [4.196, 1.87, 8.93], [8.109, 6.816, 3.087], [9.384, 3.345, 5.852], [8.412, 0.226, 3.365], [8.518, 1.568, 2.05], [2.017, 6.442, 2.647], [8.859, 5.937, 0.801], [5.684, 3.657, 9.594], [5.41, 8.252, 9.743], [1.31, 4.224, 2.25], [7.665, 9.198, 0.067], [10.261, 4.77, 9.645]], "N": [[8.55, 3.636, 6.927], [2.83, 1.64, 8.437], [2.686, 9.573, 1.753], [7.744, 8.193, 6.481], [2.139, 5.088, 3.16], [9.009, 4.821, 10.426], [5.399, 7.689, 8.333], [9.189, 7.481, 3.844], [4.996, 7.537, 5.686], [8.878, 9.741, 0.083], [3.263, 9.577, 4.523], [0.5, 5.919, 9.212], [4.024, 4.305, 1.545], [0.013, 3.453, 9.179], [10.267, 2.914, 5.037], [8.013, 2.174, 9.195], [6.928, 7.265, 3.819], [4.483, 2.911, 9.88], [8.007, 10.048, 4.541], [6.051, 1.481, 4.292], [6.449, 8.68, 10.519], [3.831, 8.372, 9.953], [0.09, 1.672, 7.677], [1.51, 0.372, 6.257], [9.428, 1.209, 3.101], [0.958, 8.607, 10.342], [1.515, 0.932, 3.487], [3.528, 9.503, 7.264], [7.552, 0.495, 2.206]], "O": [[2.927, 1.757, 1.255], [5.807, 3.549, 5.854], [4.855, 5.421, 3.925], [1.422, 4.528, 0.907], [10.395, 9.216, 2.191], [7.575, 10.082, 8.358], [8.167, 5.954, 2.007], [4.326, 7.703, 3.005], [7.228, 1.302, 6.7], [5.462, 2.042, 1.713], [8.519, 2.68, 1.316], [0.558, 3.189, 2.558], [3.984, 1.485, 6.093], [2.604, 6.96, 7.766], [9.47, 8.017, 8.521], [2.037, 4.159, 7.713], [2.565, 6.771, 1.329], [3.857, 3.085, 4.052], [1.307, 7.345, 3.252], [6.519, 3.974, 0.063], [6.811, 5.778, 6.741], [5.689, 9.973, 5.866], [5.327, 1.101, 8.543], [9.828, 10.06, 6.949], [5.139, 10.125, 2.617], [0.49, 9.212, 4.678], [0.701, 0.552, 0.762], [9.56, 7.055, 0.489], [3.163, 5.419, 9.686], [6.058, 3.904, 8.32]], "Si": [[10.397, 9.724, 0.65], [7.97, 8.32, 4.779], [3.858, 9.253, 2.953], [3.708, 8.109, 8.258], [1.936, 0.602, 1.822], [0.19, 2.074, 3.687], [1.366, 2.731, 8.292], [2.887, 5.213, 0.66], [4.213, 2.699, 0.976], [2.993, 0.586, 7.067], [6.274, 7.307, 6.91], [1.699, 10.293, 4.708], [6.972, 1.016, 8.308], [9.364, 2.654, 8.244], [6.829, 4.191, 6.932], [8.025, 3.373, 10.532], [6.005, 0.896, 2.684], [6.817, 0.418, 5.384], [2.532, 8.466, 0.447], [10.415, 7.442, 9.707], [4.328, 9.122, 5.795], [5.3, 6.955, 4.094], [0.021, 8.294, 3.456], [4.896, 2.422, 5.122], [3.763, 4.474, 3.248], [2.038, 5.611, 8.486], [8.68, 9.115, 7.619]]}}, "structure_relaxed_by_dft": {"cubic_cell_side_angstrom": 10.568, "positions_angstrom": {"B": [[0.228, 0.45, 6.953], [4.194, 1.868, 8.939], [8.103, 6.812, 3.085], [9.403, 3.355, 5.858], [8.426, 0.23, 3.37], [8.516, 1.577, 2.068], [2.03, 6.451, 2.641], [8.86, 5.932, 0.804], [5.687, 3.659, 9.588], [5.426, 8.244, 9.741], [1.308, 4.233, 2.247], [7.669, 9.199, 0.051], [10.276, 4.771, 9.66]], "N": [[8.558, 3.627, 6.932], [2.823, 1.634, 8.457], [2.677, 9.577, 1.757], [7.741, 8.189, 6.48], [2.143, 5.096, 3.151], [9.024, 4.818, 10.432], [5.408, 7.693, 8.332], [9.181, 7.481, 3.841], [4.995, 7.539, 5.687], [8.879, 9.757, 0.051], [3.265, 9.587, 4.524], [0.513, 5.924, 9.219], [4.031, 4.307, 1.545], [0.021, 3.454, 9.185], [10.332, 2.934, 5.077], [8.012, 2.169, 9.202], [6.921, 7.264, 3.819], [4.486, 2.913, 9.877], [8.01, 10.048, 4.544], [6.042, 1.464, 4.286], [6.46, 8.653, 10.545], [3.837, 8.378, 9.956], [0.089, 1.658, 7.692], [1.504, 0.375, 6.26], [9.422, 1.239, 3.134], [0.951, 8.613, 10.347], [1.516, 0.938, 3.489], [3.531, 9.511, 7.268], [7.562, 0.49, 2.212]], "O": [[2.921, 1.766, 1.246], [5.811, 3.544, 5.84], [4.86, 5.415, 3.928], [1.427, 4.541, 0.901], [10.359, 9.233, 2.193], [7.555, 10.071, 8.357], [8.17, 5.944, 2.01], [4.301, 7.694, 3.014], [7.225, 1.303, 6.702], [5.461, 2.027, 1.704], [8.492, 2.693, 1.338], [0.553, 3.2, 2.559], [3.984, 1.498, 6.103], [2.615, 6.96, 7.759], [9.457, 8.007, 8.524], [2.037, 4.159, 7.709], [2.585, 6.779, 1.312], [3.855, 3.079, 4.044], [1.293, 7.353, 3.21], [6.524, 3.987, 0.05], [6.809, 5.771, 6.731], [5.692, 9.971, 5.883], [5.326, 1.087, 8.56], [9.817, 10.054, 6.947], [5.143, 10.106, 2.612], [0.489, 9.212, 4.668], [0.693, 0.559, 0.764], [9.563, 7.053, 0.49], [3.177, 5.414, 9.672], [6.059, 3.897, 8.308]], "Si": [[10.386, 9.733, 0.648], [7.967, 8.323, 4.779], [3.85, 9.252, 2.953], [3.71, 8.113, 8.26], [1.932, 0.612, 1.824], [0.196, 2.09, 3.7], [1.366, 2.73, 8.296], [2.904, 5.219, 0.648], [4.216, 2.703, 0.971], [2.989, 0.595, 7.076], [6.276, 7.3, 6.906], [1.698, 10.295, 4.71], [6.967, 1.014, 8.313], [9.37, 2.644, 8.258], [6.835, 4.181, 6.924], [8.03, 3.376, 10.539], [6.007, 0.88, 2.672], [6.818, 0.413, 5.385], [2.53, 8.478, 0.443], [10.416, 7.442, 9.705], [4.328, 9.126, 5.798], [5.292, 6.955, 4.096], [0.012, 8.295, 3.446], [4.895, 2.417, 5.114], [3.763, 4.476, 3.246], [2.044, 5.612, 8.481], [8.673, 9.11, 7.622]]}}, "notes_on_the_results": {"known_limit": "Over the 6 cells of amorphous Si₆₈B₃₂ oxynitride with 50% N, 14 of the 78 B atoms have only two neighbours. The learned potential's fast quench often leaves such atoms, so boron's coordination here, and the properties that depend on it, needn't be a real glass's. "}, "run_times": ["melt and quench on the learned potential PET-MAD-S 1.6, 6 runs (99 to 104 atoms): 7,126 to 8,807 s each on 4 vCPUs (AMD EPYC).", "r²SCAN+rVV10 relaxation in VASP, 6 runs (99 to 104 atoms): 191 to 1,734 s each on 16 vCPUs (AMD EPYC, Intel Xeon).", "r²SCAN response to a field in VASP, 3 runs (99 to 101 atoms): 464 to 1,180 s each on 16 vCPUs (AMD EPYC, Intel Xeon).", "r²SCAN response to a field in VASP (again, by damped steps, as the Born charges had missed their sum rule) (99 atoms): 1,432 s on 16 vCPUs (AMD EPYC).", "r²SCAN+rVV10 force constants in VASP, 3 runs (99 to 101 atoms): 329 to 557 s each on 16 vCPUs (AMD EPYC, Intel Xeon).", "r²SCAN+rVV10 elastic constants in VASP, 6 runs (99 to 104 atoms): 502 to 5,782 s each on 16 vCPUs (Intel Xeon).", "HSE06 levels in VASP, 4 runs (99 to 104 atoms): 74 to 1,548 s each on 16 vCPUs (AMD EPYC, Intel Xeon).", "r²SCAN optical spectrum in VASP, 4 runs (99 to 104 atoms): 356 to 651 s each on 16 vCPUs (AMD EPYC, Intel Xeon).", "r²SCAN response to a field in VASP, with no result: 140 s on 16 vCPUs (AMD EPYC)."]}